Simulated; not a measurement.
{"formula": "PtS2", "space_group": "R-3m", "property": "spin–orbit splittings at the band edges", "method": {"name": "r²SCAN with spin–orbit coupling", "program": "dft", "known_error": "In our tests on 11 semiconductors with no atom heavier than tellurium, r²SCAN's split-off energies were typically 5% under the measured ones (in Carrier and Wei, arXiv:cond-mat/0403409), while its gaps are usually too narrow, and its spin splittings have had only one test against measurement (Sakano et al., arXiv:1205.3005)."}, "notes": ["The bands, and so the gap, were made self-consistent with spin–orbit coupling, with no atom moved.", "The crystal has an inversion, which with time reversal keeps every level twofold, so no band's spins are split.", "Coordinates of k are in the reciprocal axes of the conventional cell.", "The remaining notes are on the crystal's structure and ground state.", "The gap in r²SCAN+rVV10 is typically 20 to 30% too narrow, by our tests."], "values": {"r²SCAN_gap_without_the_coupling_eV": 1.18, "r²SCAN_gap_with_the_coupling_eV": 1.2, "valence_top_at": "near k = (0.17, 0, 0.67)", "conduction_bottom_at": "near k = (0.24, 0.24, 0)", "valence_spin_splitting_meV": 0, "valence_spin_splitting_coefficient_α_eV_Å": 0, "conduction_spin_splitting_meV": 0, "conduction_spin_splitting_coefficient_α_eV_Å": 0}, "measured": ["Measured on PtS2 (P-3m1): band gap 0.7 eV (powder, quoted from Hulliger).", "Measured on PtS2 (P-3m1): band gap 0.95 eV (layer-type structure).", "Measured on PtS2 (P-3m1): band gap 0.95 eV."], "structure": {"cell": {"a": 3.529, "c": 16.569}, "sites": [["Pt", "3a", 0, 0, 0], ["S", "6c", 0, 0, 0.2583]], "relaxed_in": "r²SCAN+rVV10", "starting_structure": "a calculated one from the Open Quantum Materials Database"}, "ground_state": {"method": "r²SCAN+rVV10", "program": "dft", "energy_above_hull_meV_per_atom": 9, "magnetic_order": "none"}, "notes_on_the_results": {"notes": ["Without the coupling, neither edge is a threefold level that lies clear of the other bands, so no split-off energy is given.", "The remaining notes are on the crystal's structure and ground state.", "The crystal lies 9 meV per atom above another structure of this formula, a measured one (COD 1541044) in space group P-3m1."]}, "run_times": {"this_property": ["r²SCAN single point, 2 runs (3 atoms): 4 s (196 k-points) and 9 s (784 k-points) on 4 vCPUs.", "r²SCAN single point with band energies, 2 runs (3 atoms, 196 k-points): 4 s (bands at 31 k-points) and 5 s (bands at 100 k-points) on 4 vCPUs (Intel Xeon).", "r²SCAN+SOC single point with band energies (3 atoms, 196 k-points, with a search for the band edges over many further k-points): 9 s on 4 vCPUs (AMD EPYC).", "Together these used 2.1 vCPU-minutes."]}}